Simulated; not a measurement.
{"formula": "La2O2Se", "space_group": "P-3m1", "property": "point defect", "of": {"defect": "Se on O's site"}, "method": {"name": "r²SCAN supercell at one k-point, searched from several starting structures in PBEsol, corrected for its size, and set against HSE06's band edges", "program": "VASP 6.6.1, with our DFT code for the band edges and the permittivity, and pydefect 0.10.1 for the correction", "known_error": "This sort of defect wasn't checked systematically, but donors' levels deeper than 0.1 eV were 0.4 eV from measured ones on average, and anion vacancies' 0.6 eV, and localised holes were up to 0.8 eV too deep; formation energies were 0.5 eV off for Schottky and Frenkel pairs, nearly all in halides, and a like calculation of neutral oxygen vacancies was 0.8 eV off."}, "notes": ["Charges from +2 to −2 were calculated, in a supercell of 50 atoms whose images lie 10.1 Å apart. There, at one mean-value k-point, away from Γ, VASP relaxed 17 defect structures with PBEsol, and then, with r²SCAN, the best at each charge that the defect held. A relaxation stops, often at its first step in the second functional, once it is predicted to gain under 4 meV more in the first or 8 meV in the second, and that gain is counted. One that runs out of steps may have up to 50 meV left. The size correction (after Kumagai and Oba) uses a static permittivity of 15.7 to 16.2 by axis.", "O₂ is taken as no richer than at 1000 K and 1 bar, and all else is at 0 K.", "An electron that might trap itself beside it wasn't sought. Only the nearest neighbours are listed, so longer bonds may be left out. HSE06 often makes so wide a gap too narrow, by a few tenths of an eV or, in the widest, by over 2 eV, so levels may lie further from one edge or both than is given, and one just inside the true gap may be missed. The edges' error also passes into the formation energies of charged states, and of those with a shallow or localised carrier.", "The remaining notes are on the crystal's structure and ground state.", "The gap in r²SCAN is typically 20 to 30% too narrow, by our tests."], "caution": "Some of these results are doubtful; see the notes after them.", "structure": {"cell": {"a": 4.093, "c": 7.172}, "sites": [["La", "2d", "1/3", "2/3", 0.2885], ["O", "2d", "1/3", "2/3", 0.6236], ["Se", "1a", 0, 0, 0]], "relaxed_in": "r²SCAN", "starting_structure": "a measured one from the Crystallography Open Database"}, "values": {"host_band_gap_eV": 3.38, "stable_charges": [1, 0, -1], "transition_levels": [{"charges": "+1/0", "above_valence_band_eV": 0.5, "below_conduction_band_eV": 2.88, "kind": "hole localised at the defect"}, {"charges": "0/-1", "above_valence_band_eV": 3.05, "below_conduction_band_eV": 0.33}], "formation_energy_with_fermi_level_at_valence_band_top_eV": {"+1": 1.36, "0": 1.86, "-1": 4.91}, "formation_energy_with_fermi_level_in_mid_gap_eV": 1.86, "growth_for_these_energies": {"favours_the_defect": "most", "chemical_potentials_from_elements_at_0_K_eV": {"Se": -0.46, "O": -3.05}, "in_equilibrium_with": ["solid La₂OSe₂ from the Materials Project"]}, "opposite_growth": {"chemical_potentials_from_elements_at_0_K_eV": {"Se": -0.46, "O": -1.89}, "in_equilibrium_with": ["solid La₂O₃ from the Materials Project"], "adds_to_formation_energy_eV": 1.16}, "unpaired_electrons": {"+1": 1, "0": 0, "-1": 1}, "capture_of_a_carrier": {"charge_before": 1, "captures": "electron", "zero_phonon_line_eV": 2.88, "relaxation_energy_eV": 0.63, "mean_phonon_energy_meV": 27, "huang_rhys_factor": 23.8, "classical_barrier_to_nonradiative_capture_eV": 1.99, "emission_peak_if_radiative_eV": 2.25, "emission_width_at_300_K_eV": 0.44}}, "ground_state": {"method": "r²SCAN", "program": "our DFT code", "energy_above_hull_meV_per_atom": 0, "magnetic_order": "none"}, "notes_on_the_results": {"notes": ["Aligned by the mean electrostatic potential, HSE06's valence-band top lies 0.31 eV below r²SCAN's, and its conduction-band bottom 0.30 eV above r²SCAN's, whose gap is 2.77 eV with the supercell's settings. Unless it is said below, a deep level stays put while those edges move, so its depth changes by that edge's shift.", "At the level (+1/0) the hole is localised on a pair of Se that were 3.52 Å apart. Its energy is taken from the orbital that it empties, in the distorted cell with that orbital filled, since r²SCAN would spread it out, and moves with the valence-band top from r²SCAN to HSE06.", "At a charge of 0, it has 4 La at 2.75 Å and 3 O at 3.13 Å, where O had 4 La at 2.40 to 2.45 Å and 3 O at 2.95 Å. At a charge of −1, with one unpaired electron and 54% of the atoms' spin on four La, it has 4 La at 2.75 to 2.77 Å and 3 O at 3.08 to 3.16 Å, where O had 4 La at 2.40 to 2.45 Å and 3 O at 2.95 Å. At a charge of +1 the defect has the localised hole. It is shared by two Se, which close from 3.52 to 3.14 Å and hold 35% and 31% of its orbital.", "At a charge of +1 the defect can capture an electron from the conduction-band bottom, which frees 2.88 eV. The atoms then move, by 3.8 amu^½ Å in mass-weighted distance, and give 0.63 eV to phonons, so the emission peaks at 2.25 eV. Of that relaxation, 0.23 eV is the correction for the cell's size, mostly for the ions' polarisation beyond it. The motion and its forces are only those within the cell. By the forces that set off that motion, the phonons' mean energy is 27 meV, and so the Huang–Rhys factor is 24. That makes the band 0.31 eV wide at half its height in the cold, and 0.44 eV at 300 K. The two states' parabolas cross 2.0 eV up, which is the classical barrier to capture without light. Any error in HSE06's gap passes into these energies. Stiff modes rule the phonons' mean energy, so the Huang–Rhys factor is a lower bound. In our tests in GaN, this method's emission peaks were 0.15 to 0.9 eV too low.", "Much of the conduction-band bottom lies on La, whose 4f levels r²SCAN misplaces, so the defect's levels are less sure than usual."]}, "run_times": {"this_property": ["Our DFT code, r²SCAN single point (5 atoms, 144 k-points): 4 s on 4 vCPUs (Intel Xeon 6975P-C).", "Our DFT code, HSE06 single point (5 atoms, 144 k-points): 18 s on 16 vCPUs (AMD EPYC).", "Our DFT code, r²SCAN single point with band energies (5 atoms, 196 k-points, bands at 4 k-points): 6 s on 4 vCPUs (Intel Xeon Platinum 8375C).", "Our DFT code, r²SCAN DFPT Γ-point phonons, permittivity and Born charges with their ground state (5 atoms, 196 k-points, further k-points of its own for the field's response): 12 s on 16 vCPUs (AMD EPYC).", "pydefect, finite-size charge corrections, 23 runs: 2 to 4 s each on 4 vCPUs, summing to 62 s.", "Its runs, timed or not, include those on the perfect crystal, and any on an element, but not those behind its hull of competing phases."]}}